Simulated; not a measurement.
{"formula": "C8H10N6O5", "space_group": "P2_1", "property": "Bader charges", "method": {"name": "r²SCAN+rVV10, with Bader's analysis of the density", "program": "our DFT code", "known_error": "In our tests on over 100 crystals, our DFT code's and VASP's mean charges of an element differed by 0.01 e in the median, and by about 0.3 e at most, in perchlorates, where our DFT code's match a calculation with all the electrons."}, "notes": ["Sites are numbered by element in the order of the structure's list, and are given only where an element's atoms differ by 0.05 e or more.", "A Bader charge is not an oxidation state: in a salt it's usually smaller, and in an alloy it also counts how the atoms share the space.", "Our own script averages the atoms' charges, and gives any maximum of the density on a bond between two like atoms of a non-metal or metalloid to those atoms.", "The remaining notes are on the crystal's structure and ground state.", "In a crystal of molecules, the gap in r²SCAN+rVV10 was typically 35 to 45% narrower than by G₀W₀ in our tests."], "values": {"mean_charges_e": {"C": 0.68, "H": 0.25, "O": -0.66, "N": -0.77}, "charges_of_unlike_sites_e": {"C1": 0.86, "C2": 0.45, "C3": 0.0, "C4": 1.06, "C5": 0.92, "C6": 0.99, "C7": 1.11, "C8": 0.01, "H1": 0.24, "H2": 0.06, "H3": 0.06, "H4": 0.63, "H5": 0.08, "H6": 0.07, "H7": 0.08, "H8": 0.63, "H9": 0.07, "H10": 0.58, "O1": -0.51, "O2": -0.5, "O3": -0.5, "O4": -1.27, "O5": -0.51, "N1": 0.29, "N2": -1.27, "N3": 0.29, "N4": -1.35, "N5": -1.35, "N6": -1.25}, "mean_basin_volumes_Å3": {"C": 8.3, "H": 4.9, "O": 17.2, "N": 11.5}}, "structure": {"cell": {"a": 6.612, "b": 12.936, "c": 7.07, "beta": 113.77}, "sites": [["C", "2a", 0.007, 0, 0.4493], ["C", "2a", 0.0363, 0.0832, 0.5773], ["C", "2a", 0.1785, 0.8368, 0.9262], ["C", "2a", 0.3551, 0.0049, 0.625], ["C", "2a", 0.3631, 0.1789, 0.0352], ["C", "2a", 0.3732, 0.1555, 0.8479], ["C", "2a", 0.3654, 0.7643, 0.9729], ["C", "2a", 0.4061, 0.4823, 0.2839], ["H", "2a", 0.0745, 0.6409, 0.4069], ["H", "2a", 0.0765, 0.8159, 0.009], ["H", "2a", 0.0771, 0.8374, 0.7607], ["H", "2a", 0.2402, 0.824, 0.4135], ["H", "2a", 0.24, 0.9151, -0.0252], ["H", "2a", 0.3125, 0.5429, 0.3198], ["H", "2a", 0.3435, 0.4753, 0.1161], ["H", "2a", 0.3782, 0.7448, 0.5772], ["H", "2a", 0.3789, 0.4093, 0.3466], ["H", "2a", 0.4024, 0.721, 0.2772], ["O", "2a", 0.0638, 0.0837, 0.0105], ["O", "2a", 0.1909, 0.3829, 0.7937], ["O", "2a", 0.2469, 0.1683, 0.295], ["O", "2a", 0.2919, 0.7516, 0.4268], ["O", "2a", 0.3668, 0.5088, 0.7216], ["N", "2a", 0.1957, 0.4617, 0.6978], ["N", "2a", 0.2015, 0.9528, 0.4787], ["N", "2a", 0.2161, 0.1411, 0.1188], ["N", "2a", 0.2592, 0.0858, 0.6904], ["N", "2a", 0.4539, 0.7107, 0.1538], ["N", "2a", 0.4734, 0.7456, 0.8553]], "relaxed_in": "r²SCAN+rVV10", "starting_structure": "a measured one from the Crystallography Open Database"}, "ground_state": {"method": "r²SCAN+rVV10", "program": "our DFT code", "energy_above_hull_meV_per_atom": 392, "magnetic_order": "none"}, "notes_on_the_results": {"notes": ["The basins leave out 2% of the cell, where the density is under 0.001 electrons per bohr³.", "The remaining notes are on the crystal's structure and ground state.", "Its volume ends 6% smaller than in the measured structure from which it began. The calculation leaves out thermal and zero-point expansion."]}, "run_times": {"this_property": ["Our DFT code, r²SCAN+rVV10 single point with Bader charges (58 atoms, 90 k-points): 77 s on 16 vCPUs (Intel Xeon)."]}}